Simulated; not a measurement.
{"formula": "CoCr4Te8", "space_group": "P-3m1", "property": "Bader charges", "method": {"name": "r²SCAN, with Bader's analysis of the density", "program": "our DFT code", "known_error": "In our tests on over 100 crystals, our DFT code's and VASP's mean charges of an element differed by 0.01 e in the median, and by about 0.3 e at most, in perchlorates, where our DFT code's match a calculation with all the electrons."}, "notes": ["Sites are numbered by element in the order of the structure's list, and are given only where an element's atoms differ by 0.05 e or more.", "A Bader charge is not an oxidation state: in a salt it's usually smaller, and in an alloy it also counts how the atoms share the space.", "Our own script averages the atoms' charges, and gives any maximum of the density on a bond between two like atoms of a non-metal or metalloid to those atoms.", "Electrons between the atoms, as in an electride, count as an atom's unless the density has a maximum there.", "The values leave out spin–orbit coupling.", "The remaining notes are on the crystal's structure and ground state.", "r²SCAN can give a metal moments that are too large, or that the real one lacks, and can choose the wrong order."], "values": {"mean_charges_e": {"Co": 0.23, "Cr": 0.98, "Te": -0.52}, "charges_of_unlike_sites_e": {"Te1": -0.6, "Te2": -0.49}, "mean_basin_volumes_Å3": {"Co": 12.2, "Cr": 12.2, "Te": 33.3}}, "structure": {"cell": {"a": 7.936, "c": 5.998}, "sites": [["Co", "1a", 0, 0, 0], ["Cr", "1b", 0, 0, 0.5], ["Cr", "3e", 0.5, 0, 0], ["Te", "2d", "1/3", "2/3", 0.2487], ["Te", "6i", 0.162, 0.838, 0.7643]], "relaxed_in": "r²SCAN", "starting_structure": "a calculated one, made by putting other elements into a structure from the Materials Project or the Crystallography Open Database and relaxing it with the learned potential PET-OMat"}, "ground_state": {"method": "r²SCAN", "program": "our DFT code", "energy_above_hull_meV_per_atom": 38, "magnetic_order": "ferromagnetic"}, "run_times": {"this_property": ["Our DFT code, r²SCAN single point with Bader charges (13 atoms, 432 k-points, spin-polarised): 56 s on 16 vCPUs (AMD EPYC)."]}}